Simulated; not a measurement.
{"formula": "SrSiTeO6", "space_group": "P312", "property": "lattice thermal conductivity", "of": {"temperature_K": 600}, "method": {"name": "the phonons' Boltzmann equation with three-phonon, four-phonon and isotope scattering, and wave-like tunnelling between branches, on forces from r²SCAN", "program": "The DFT code, phono3py 4.13 and FourPhonon 1.3, with our own scripts for the force constants", "known_error": "In our test of r²SCAN near 300 K on 44 crystals that are bonded in three dimensions, it lay typically 13% above single crystals' measured values and 50% above polycrystals', and one in ten was off by a factor of 2."}, "notes": ["The crystal is taken as perfectly ordered, and any mixing of its elements on one kind of site, as in a solid solution, would usually lower the conductivity, and greatly if their masses differ widely.", "The conductivity is a mean over directions, for the perfect lattice as it is at 0 K, whether or not that survives to this temperature.", "The force constants were fitted to the forces in 158 randomly displaced supercells, with Born charges found by perturbation theory with r²SCAN.", "The strongest bonds set the cubic forces' share, which says little of a loosely held atom.", "The carriers' medians are weighted by the heat that each mode carries, and that of the free path needn't be the product of the other two. These medians follow whichever modes still carry the heat, so more scattering can raise them.", "The carriers' speed along a direction is only its part that way, and the figures that name no direction are of the mean.", "Branches are counted from the lowest at each wavevector.", "The phonons' mesh has 1,089 wavevectors, and a listed mode's share of the heat is that of all its equivalent wavevectors together. The modes nearest Γ also stand for the longer waves that the mesh misses, so their shares, and those of the lowest frequencies, depend on the mesh.", "Tunnelling between branches is in the conductivity, and is left out of the shares of the heat and of the medians.", "Wavevectors q are in the reciprocal axes of the conventional cell.", "The values leave out spin–orbit coupling.", "The remaining notes are on the crystal's structure and ground state.", "The gap in r²SCAN is typically 20 to 30% too narrow, by our tests."], "structure": {"cell": {"a": 4.952, "c": 5.44}, "sites": [["Sr", "1a", 0, 0, 0], ["Si", "1d", "1/3", "2/3", 0.5], ["Te", "1f", "2/3", "1/3", 0.5], ["O", "6l", 0.0187, 0.3912, 0.6915]], "relaxed_in": "r²SCAN", "starting_structure": "a calculated one, made by putting other elements into a structure from the Materials Project or the Crystallography Open Database and relaxing it with the learned potential PET-OMat"}, "values": {"conductivity_W_per_m_K": 5.1, "conductivity_by_axis_W_per_m_K": {"a": 6.1, "b": 6.1, "c": 3.0}, "isotopically_pure_conductivity_W_per_m_K": 5.1, "conductivity_in_100_nm_grains_W_per_m_K": 4.0, "conductivity_by_axis_within_one_100_nm_grain_W_per_m_K": {"a": 4.9, "b": 4.9, "c": 2.3}, "frequency_below_which_heat_is_carried_in_100_nm_grains_cm-1": {"50%": 93, "90%": 317}, "percent_of_heat_by_the_lowest_three_branches_in_100_nm_grains": 70, "lattice_thermal_diffusivity_mm2_per_s": 1.8, "isochoric_heat_capacity_MJ_per_m3_K": 2.89, "heat_carriers": {"median_free_path_nm": 15, "median_speed_km_per_s": 3.4, "median_lifetime_ps": 5.0, "percent_of_heat_capacity_that_carries_half_the_heat": 1.5}, "heat_carriers_along_the_best_direction": {"median_speed_km_per_s": 2.6, "median_lifetime_ps": 4.9, "percent_of_heat_capacity_that_carries_half_the_heat": 1.0}, "heat_carriers_along_the_worst_direction": {"median_speed_km_per_s": 2.2, "median_lifetime_ps": 6.0, "percent_of_heat_capacity_that_carries_half_the_heat": 0.55}, "frequency_below_which_heat_is_carried_cm-1": {"50%": 85, "90%": 228}, "percent_of_heat_by_frequency_cm-1": {"0 to 50": 15, "50 to 100": 48, "100 to 150": 18, "150 to 200": 6, "200 to 250": 4, "250 to 300": 1, "300 to 350": 2, "350 to 400": 2, "over 400": 4}, "percent_of_heat_by_branch": {"1": 19, "2": 25, "3": 31, "4": 4, "5": 3, "6": 4, "7 to 27": 13}, "modes_that_carry_the_most_heat": [{"branch": 3, "at": "q = (1/11, 0, 0)", "equivalent_wavevectors": 6, "frequency_cm-1": 54, "speed_km_per_s": 7.5, "lifetime_ps": 20, "percent_of_heat": 8.3}, {"branch": 3, "at": "q = (1/11, 0, 1/9)", "equivalent_wavevectors": 12, "frequency_cm-1": 62, "speed_km_per_s": 6.8, "lifetime_ps": 7.2, "percent_of_heat": 4.3}, {"branch": 2, "at": "q = (1/11, 0, 1/9)", "equivalent_wavevectors": 12, "frequency_cm-1": 36, "speed_km_per_s": 3.5, "lifetime_ps": 21, "percent_of_heat": 3.3}, {"branch": 3, "at": "q = (0, 0, 1/9)", "equivalent_wavevectors": 2, "frequency_cm-1": 37, "speed_km_per_s": 5.2, "lifetime_ps": 39, "percent_of_heat": 2.8}, {"branch": 1, "at": "q = (1/11, 0, 1/9)", "equivalent_wavevectors": 12, "frequency_cm-1": 35, "speed_km_per_s": 4.0, "lifetime_ps": 12, "percent_of_heat": 2.5}, {"branch": 2, "at": "q = (1/11, 0, 0)", "equivalent_wavevectors": 6, "frequency_cm-1": 31, "speed_km_per_s": 4.4, "lifetime_ps": 12, "percent_of_heat": 1.7}, {"branch": 3, "at": "q = (1/11, 1/11, 0)", "equivalent_wavevectors": 6, "frequency_cm-1": 91, "speed_km_per_s": 6.5, "lifetime_ps": 7.2, "percent_of_heat": 1.7}, {"branch": 3, "at": "q = (2/11, 0, 1/9)", "equivalent_wavevectors": 12, "frequency_cm-1": 105, "speed_km_per_s": 5.4, "lifetime_ps": 4.9, "percent_of_heat": 1.5}], "heat_capacity_weighted_anharmonic_linewidth_percent_of_frequency": 2.2, "cubic_forces_at_classical_thermal_displacements_percent_of_harmonic": 16, "four_phonon_percent_of_heat_carrying_phonons_scattering": 10, "tunnelling_percent_of_conductivity": 7}, "ground_state": {"method": "r²SCAN", "program": "dft", "energy_above_hull_meV_per_atom": 9, "magnetic_order": "none"}, "notes_on_the_results": {"notes": ["The conductivity would be 11% higher without four-phonon scattering, and unchanged in the relaxation-time approximation.", "Our own correction for the longest sound waves, which phono3py's mesh samples poorly, gives 10% of the conductivity.", "The grains' walls are taken to scatter every phonon. The conductivity in grains includes 0.35 W/(m K) of tunnelling, which was calculated again with the walls' scattering added to the modes' widths. The values by axis within one grain include tunnelling.", "Tunnelling isn't calculated again for the mean values without four-phonon scattering and with one isotope of each element, but is held at 0.34 W/(m K).", "By the fitted force constants, the lowest optical mode at Γ is 128 cm⁻¹, moving the atoms mostly perpendicular to c, with 74% of its kinetic energy on Sr, 13% on Te and 11% on O; and the lowest mode of the waves that double the cell, at L, is 70 cm⁻¹, moving the atoms mostly perpendicular to c, with 55% of its kinetic energy on Sr, 24% on Te and 17% on O. A mode can be low because its atoms are heavy, so these shares needn't show which atom is held most loosely.", "A separate calculation of its harmonic spectrum, by frozen waves, found no imaginary mode at its own wavevectors."]}, "run_times": {"this_property": ["Drawing of randomly displaced supercells: 2 s on 4 vCPUs (AMD EPYC).", "r²SCAN single point, 160 runs: from 7 s (27 atoms, 12 k-points) to 20 s (45 atoms, 2×2×2 k-mesh) on 4 vCPUs (AMD EPYC), summing to 34 min.", "r²SCAN single point, 2 runs (45 atoms, 12 k-points): 7 s each on 16 vCPUs (AMD EPYC).", "r²SCAN DFPT permittivity and Born charges with their ground state (9 atoms, 81 k-points, further k-points of its own for the field's response): 9 s on 4 vCPUs (AMD EPYC 9R45).", "phono3py and FourPhonon, phonon Boltzmann transport with three-phonon scattering and randomly sampled four-phonon processes, after a fit of force constants to given forces (9 atoms, 1,089 three-phonon q-points): 5.0 min on 16 vCPUs (AMD EPYC).", "Together these used 3.7 vCPU-hours."]}}